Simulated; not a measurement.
{"formula": "Ni6SiAs", "space_group": "P4/mmm", "property": "orbital make-up of the electronic states", "method": {"name": "r²SCAN, with Löwdin's projections of the states", "program": "our DFT code", "known_error": "In our tests on 61 crystals, our DFT code and VASP agreed within 0.05 eV on a centre and 1 point on a share nine times in ten, but another choice of orbitals often changes a share by 10 to 60% of itself, and typically moves a centre by 0.1 eV, or by 0.3 for an early metal's d and 0.7 for a metal's p."}, "notes": ["Our DFT code projects the states on free atoms' orbitals, made orthogonal by Löwdin's method, and our own script averages over energy, so counts and shares are approximate.", "A shell's centre is the mean energy of the middle 80% of its filled states, over all its element's atoms, and its marks are the means around their 10% and 90% points. Its count includes its share of the bonds, so a formally empty shell has one too.", "Energies are from the Fermi level, and states are counted down to −12 eV, or −17 for Si 3p, As 4s and As 4p. A shell may have gaps between its marks, so its centre is a mean and needn't be a level. Weight in a distant band can pull a mark far out, and the centre too.", "Densities of states are of both spins, and are converged to about 5%, except beside narrow peaks and in dips. Those at the Fermi level are averaged over about 0.1 eV, so beside a steep edge they take in its tail.", "The rest of the states lies in shells that aren't named, such as most elements' outer s, or in no orbital, as between the atoms. Most metals' empty p shells aren't projected on, so their neighbours' counts and shares take in part of that weight."], "values": {"filled_shells": {"Ni 3d": {"electrons_per_atom": 8.9, "centre_eV": -2.28, "lower_mark_eV": -4.4, "upper_mark_eV": -0.8}, "Si 3p": {"electrons_per_atom": 3.0, "centre_eV": -5.33, "lower_mark_eV": -7.8, "upper_mark_eV": -2.7}, "As 4s": {"electrons_per_atom": 1.7, "centre_eV": -12.88, "lower_mark_eV": -14.3, "upper_mark_eV": -5.4}, "As 4p": {"electrons_per_atom": 3.7, "centre_eV": -5.99, "lower_mark_eV": -8.0, "upper_mark_eV": -3.0}}, "states_at_the_fermi_level_per_eV_per_atom": 0.47, "mean_states_per_eV_per_atom_in_ranges_from_the_fermi_level": {"−1.5 to 0 eV": 1.5, "−0.3 to 0 eV": 0.51, "0 to 0.3 eV": 0.82, "0 to 1.5 eV": 0.5}, "shares_at_the_fermi_level_percent": {"Ni 3d": 80, "As 4p": 11, "Si 3p": 5, "the rest": 4}, "states_at_the_fermi_level_per_eV_per_atom_of_its_element": {"Ni 3d": 0.5, "Si 3p": 0.18, "As 4s": 0.013, "As 4p": 0.43}}, "structure": {"cell": {"a": 3.504, "c": 7.03}, "sites": [["Ni", "1a", 0, 0, 0], ["Ni", "1b", 0, 0, 0.5], ["Ni", "4i", 0, 0.5, 0.2427], ["Si", "1c", 0.5, 0.5, 0], ["As", "1d", 0.5, 0.5, 0.5]], "relaxed_in": "r²SCAN", "starting_structure": "a calculated one, made by putting other elements into a structure from the Materials Project or the Crystallography Open Database and relaxing it with the learned potential PET-OMat"}, "ground_state": {"method": "r²SCAN", "program": "our DFT code", "energy_above_hull_meV_per_atom": 35, "magnetic_order": "none"}, "notes_on_the_results": {"notes": ["Within 1.5 eV of the Fermi level the density of states, per eV and atom and averaged over about 0.1 eV, is highest (3.64) at −1.45 eV. It stays above half of that from −1.88 to −1.02 eV, which reaches beyond those 1.5 eV. Within 1.5 eV of the Fermi level it is lowest (0.28) at +1.15 eV."]}, "run_times": {"this_property": ["Our DFT code, r²SCAN single point with density of states (8 atoms, 500 k-points, 3,610-point k-mesh for the density of states): 14 s on 16 vCPUs (AMD EPYC)."]}}